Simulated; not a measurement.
{"formula": "Na4Zn2SnGe", "space_group": "Amm2", "property": "relaxed structure and formation energy", "method": {"name": "r²SCAN", "program": "dft", "known_error": "On alloys and other crystals with few anions or none in our tests, it missed measured formation enthalpies by 0.05 eV per atom and volumes by 1.5% on average. Its competing phases and elements may have used any of our builds. Put on one zero, their energies agreed within 0.13 meV per atom in nine of ten, but about one magnetic run in fifty ended in another state."}, "notes": ["A learned potential took the relaxation's first steps, and DFT finished it. No distortion of lower symmetry was looked for, except any that an order of spins or orbitals brings, so the crystal may be unstable against one.", "The values with spin–orbit coupling rest on a further run, with no atom moved. All the others leave it out.", "The hull is built from a list of measured and predicted phases of these elements, in the same method. Most of those were relaxed by a learned potential and then loosely by DFT, which in a few left the potential's cell as it was.", "The states at the Fermi level are averaged over about 0.1 eV.", "A label such as Na1 counts that element's sites, in the structure's order.", "The formation energy is relative to bcc Na, hcp Zn, grey Sn and diamond Ge.", "Our list of phases has no other structure of this formula, so none was compared.", "r²SCAN puts grey tin, the reference for Sn, about 0.1 eV per atom too far below white tin, the metal (against the real difference in Mehl et al., arXiv:2010.07168). So a metal's formation energy can be about 0.1 eV too high for each Sn atom, as our fit to measured intermetallics also finds, with a wide scatter. That changes its energy above the hull only where elemental Sn is a competing phase."], "structure": {"cell": {"a": 5.533, "b": 9.372, "c": 7.626}, "sites": [["Na", "4d", 0, 0.1715, 0], ["Na", "4e", 0.5, 0.1792, 0.2872], ["Zn", "4c", 0.2555, 0, 0.6606], ["Sn", "2a", 0, 0, 0.3765], ["Ge", "2b", 0.5, 0, 0.9217]], "relaxed_in": "r²SCAN", "before_relaxation": {"source": "a calculated one from the Open Quantum Materials Database", "space_group": "Amm2", "cell": {"a": 5.57, "b": 9.44, "c": 7.666}, "sites": [["Na", "4d", 0, 0.1731, 0], ["Na", "4e", 0.5, 0.1798, 0.2905], ["Zn", "4c", 0.2545, 0, 0.6597], ["Sn", "2a", 0, 0, 0.3702], ["Ge", "2b", 0.5, 0, 0.9258]]}}, "values": {"formation_energy_eV_per_atom": -0.204, "energy_above_hull_meV_per_atom": 16, "cohesive_energy_eV_per_atom": 2.0, "band_gap_eV": 0.0, "states_at_fermi_level_per_eV_per_atom": 0.07, "unenhanced_sommerfeld_coefficient_mJ_per_K2_per_mol_of_atoms": 0.17, "density_g_per_cm3": 3.48, "volume_Å3_per_atom": 24.71, "magnetic_order": "none", "formation_energy_with_spin_orbit_eV_per_atom": -0.204, "band_gap_with_spin_orbit_eV": 0.0, "states_at_fermi_level_with_spin_orbit_per_eV_per_atom": 0.07, "dimensions_of_bonding": 3, "is_polar": true, "nearest_neighbours_Å": {"Zn–Ge": 2.41, "Zn–Sn": 2.59, "Na–Ge": 3.18, "Na–Na": 3.21}, "neighbours": {"Na1": "5 Na (1 at 3.21, 2 at 3.50 and 2 at 3.53 Å), 2 Sn at 3.22 and 3.29 Å, 2 Ge at 3.25 Å and 4 Zn (2 at 3.36 and 2 at 3.60 Å)", "Na2": "2 Ge at 3.18 and 3.25 Å, 2 Sn at 3.31 Å, 5 Na (1 at 3.36, 2 at 3.50 and 2 at 3.53 Å) and 4 Zn (2 at 3.44 and 2 at 3.57 Å)", "Zn": "1 Ge at 2.41 Å, 1 Sn at 2.59 Å, 2 Zn at 2.71 and 2.83 Å and 8 Na at 3.36 to 3.60 Å", "Sn": "2 Zn at 2.59 Å (66° apart) and 8 Na (2 at 3.22, 2 at 3.29 and 4 at 3.31 Å)", "Ge": "2 Zn at 2.41 Å (68° apart) and 8 Na (2 at 3.18 and 6 at 3.25 Å)"}, "lowest_mixture_of_other_formulas": [{"formula": "Na2ZnGe", "space_group": "Cmcm", "share_of_atoms": 0.5, "formation_energy_eV_per_atom": -0.202, "structure_is_from": "the Materials Project"}, {"formula": "Na2ZnSn", "space_group": "P6_3/mmc", "share_of_atoms": 0.5, "formation_energy_eV_per_atom": -0.236, "structure_is_by_analogy": true}], "energy_above_that_mixture_meV_per_atom": 16}, "notes_on_the_results": {"notes": ["No moments survive from a start with parallel spins.", "It has no gap, as the valence and conduction bands overlap, by at least 0.26 eV.", "With spin–orbit coupling it has no gap, as the valence and conduction bands overlap by at least 0.25 eV. Without it there is none, as they overlap by at least 0.26 eV. The two overlaps come from different k-points, so a change in them needn't all be the coupling's."]}, "run_times": {"relaxation_and_ground_state": ["The learned potential PET-MAD, first guess at the structure, which DFT may not use (8 atoms): 15 s on 4 vCPUs (Intel Xeon).", "r²SCAN single point, 4 runs (8 atoms): from 15 s (180 k-points, light settings) to 39 s (448 k-points) on 4 vCPUs (Intel Xeon), summing to 1.7 min.", "r²SCAN relaxation (8 atoms, 200 k-points, 5 steps): 6 s on 16 vCPUs (AMD EPYC).", "r²SCAN single point with band energies, 2 runs (8 atoms, 240 k-points): 8 s (bands at 222 k-points) and 13 s (bands at 624 k-points) on 16 vCPUs (AMD EPYC).", "r²SCAN single point with band energies (8 atoms, 240 k-points, bands at 18 k-points): 28 s on 4 vCPUs (Intel Xeon).", "r²SCAN single point with density of states (8 atoms, 90 k-points, 720-point k-mesh for the density of states): 35 s on 4 vCPUs (Intel Xeon).", "r²SCAN+SOC single point with density of states (8 atoms, 90 k-points, 720-point k-mesh for the density of states): 32 s on 16 vCPUs (Intel Xeon).", "r²SCAN+SOC single point with band energies (8 atoms, 90 k-points, bands at 12 k-points): 7 s on 16 vCPUs (AMD EPYC).", "Together these used 30 vCPU-minutes."]}}